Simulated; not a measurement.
{"material": "amorphous P₁O₂.₁₄N₀.₂₄ on monolayer WS₂", "family": "amorphous insulators on monolayer channels", "design": {"channel": "WS2", "host": "P", "guest": null, "share": 0.1, "nitrogen": 0.1}, "what": "one periodic stack of amorphous P₁O₂.₁₄N₀.₂₄ and monolayer WS₂, with two interfaces", "formula": "W12H8N9O83P37S24", "method": "A stack is periodic, with one perfect trigonal prismatic sheet of 12 formula units between the two faces of a film of the insulator. The film was melted and quenched alone by the learned potential PET-MAD, with every mass set to 25 u, and four hydrogens on each face, which extra anions balance (two H₂O in an oxide). Restraints kept it within 21 Å, the anions apart, and each hydrogen on an anion near its face. That potential, with D3's dispersion, laid the sheet on the film and set the stack's height. Then r²SCAN+rVV10 relaxed its atoms for up to about eight steps at Γ, and r²SCAN at one other k-point lined up the sheet and the film's middle by the potentials at their atoms. The insulator's edges are medians over 4 cells of the glass alone, which PET-MAD quenched and r²SCAN relaxed. They are from PBE0 with 1/ε∞ of exact exchange, in one snapshot of PET-MAD's zero-point and 300 K vibrations. The sheet is cut from the 2H crystal, as r²SCAN+rVV10 relaxes that. Its edges are the free sheet's in HSE06, each moved as spin–orbit coupling moves r²SCAN's. The code is our DFT code, but for the crystal, the spin–orbit shifts and the glass's ε∞, which are VASP's.", "check_against_measurements": {"summary": "This method failed its check, against 20 barriers for holes by photoemission on MoS₂ and WS₂ of one or more layers. A change of insulator was 1.31 eV off (root mean square), where 0.5 was allowed and predicting no change gives 1.28. The values were 1.0 eV off, and the worst, one each of TiO₂ and ZnO, 2.5 eV. Three changes of channel on silica were 0.95 eV off, against 0.57. Six conduction edges by internal photoemission were from 0.4 eV too low to 1.4 eV too high. These figures are from before hydrogen was tethered to the anions in the melt. The channel's gap, which the barrier for electrons subtracts, is unchecked, as are the density, the permittivity and the bonds.", "properties": {}}, "caveats": ["The barriers rest on the dipoles of the film's faces, which the potential and the assumed amount of hydrogen set, and the standard errors leave that out. The potential feels no long-range field, and nothing keeps a film unpolarised. So a stack's barriers are for the film's middle, between faces whose own can differ by 2 eV. An insulator that is grown on a sheet may meet it quite differently, and its screening of the sheet's gap isn't included.", "A stack has a gap if r²SCAN gives it over 0.3 eV at its one k-point. The others are averaged in, and the mean is unsound if they are the majority.", "By our own rule, a cell is partly crystallised if its cations' strongest Bragg peak is over half a perfect crystal's. Glassy ones have 0.15 to 0.4 of it, and some lie between.", "The hybrid's gaps of these glasses can miss those of real films by about 2 eV either way. Silica's is 9.9 eV against a measured 8.9 (Afanas'ev and Stesmans, 2000).", "The quick quench leaves defects in some films, such as molecules of water, or silicon with under four anions."], "this_stack": {"electron_barrier_ev": null, "hole_barrier_ev": null, "r2scan_gap_at_one_k_point_ev": 0.045}, "mean_of_all_stacks": {"electron_barrier_ev": null, "hole_barrier_ev": null, "percent_with_a_gap": 43.75}, "partly_crystallised": false, "strongest_bragg_peak_of_the_cations": 0.298, "closest_pair_across_without_hydrogen": {"atoms": "S–P", "angstrom": 2.49}, "hydrogens_on_no_anion": 0, "oxygens_with_two_or_more_hydrogens": 2, "quench_ps": 15.0, "structure_from_learned_potential": {"lattice_angstrom": [[10.97, 0.0, 0.0], [-5.485, 9.5, 0.0], [0.0, 0.0, 28.982]], "sites_fractional": [["W", 0.168, 0.6771, 0.0552], ["S", 0.8352, 0.3443, 0.0019], ["S", 0.8351, 0.3454, 0.1094], ["W", 0.335, 0.0105, 0.0554], ["S", 0.0015, 0.6779, 0.0013], ["S", 0.002, 0.6781, 0.1095], ["W", 0.1688, 0.1775, 0.0561], ["S", 0.8349, 0.8475, 0.0035], ["S", 0.8349, 0.8441, 0.1093], ["W", 0.3344, 0.5106, 0.0557], ["S", 0.0026, 0.1791, 0.0029], ["S", 0.0027, 0.1788, 0.1103], ["W", 0.5009, 0.8438, 0.0556], ["S", 0.1682, 0.51, 0.0015], ["S", 0.1692, 0.5123, 0.1097], ["W", 0.5022, 0.3446, 0.0552], ["S", 0.1684, 0.0116, 0.0018], ["S", 0.1684, 0.0104, 0.1096], ["W", 0.6667, 0.6767, 0.0555], ["S", 0.3346, 0.3438, 0.0017], ["S", 0.3365, 0.3447, 0.1093], ["W", 0.8349, 0.0134, 0.0566], ["S", 0.5003, 0.6766, 0.0017], ["S", 0.5014, 0.6773, 0.1096], ["W", 0.6682, 0.178, 0.0558], ["S", 0.3351, 0.8441, 0.0012], ["S", 0.3339, 0.8427, 0.1089], ["W", 0.8356, 0.5119, 0.0555], ["S", 0.5022, 0.1777, 0.0015], ["S", 0.5018, 0.1788, 0.109], ["W", 0.0036, 0.8446, 0.0556], ["S", 0.6688, 0.5114, 0.0014], ["S", 0.6683, 0.5116, 0.1092], ["W", 0.0024, 0.3453, 0.0562], ["S", 0.6686, 0.0119, 0.0022], ["S", 0.6669, 0.0112, 0.1099], ["O", 0.025, 0.6833, 0.4095], ["P", 0.6018, 0.2731, 0.7881], ["O", 0.2702, 0.6479, 0.2918], ["P", 0.2904, 0.795, 0.5559], ["O", 0.6165, 0.8979, 0.4389], ["O", 0.7653, 0.4583, 0.2838], ["O", 0.1093, 0.9686, 0.5169], ["P", 0.6766, 0.5069, 0.7266], ["N", 0.3495, 0.0116, 0.204], ["O", 0.1166, 0.628, 0.8791], ["O", 0.1342, 0.809, 0.6718], ["P", 0.9866, 0.5924, 0.4543], ["P", 0.4872, 0.1774, 0.3185], ["N", 0.8772, 0.8388, 0.2234], ["P", 0.7021, 0.0638, 0.7611], ["O", 0.5355, 0.6385, 0.4599], ["O", 0.4155, 0.6334, 0.7144], ["P", 0.4588, 0.2643, 0.4593], ["O", 0.5179, 0.476, 0.7196], ["O", 0.3523, 0.1424, 0.4906], ["O", 0.6852, 0.803, 0.5744], ["O", 0.3155, 0.8741, 0.7439], ["O", 0.7467, 0.5983, 0.7661], ["P", 0.7872, 0.6486, 0.6392], ["P", 0.0985, 0.8146, 0.6239], ["O", 0.7575, 0.0918, 0.3394], ["O", 0.9491, 0.9968, 0.5736], ["O", 0.4765, 0.6867, 0.3829], ["O", 0.9977, 0.904, 0.3993], ["O", 0.2283, 0.6572, 0.5244], ["O", 0.8603, 0.3607, 0.3429], ["O", 0.4626, 0.6002, 0.3052], ["P", 0.2616, 0.0364, 0.8604], ["P", 0.0964, 0.8542, 0.4049], ["P", 0.6413, 0.3856, 0.2461], ["O", 0.1356, 0.0112, 0.2979], ["O", 0.2597, 0.4127, 0.2109], ["O", 0.9319, 0.7069, 0.6144], ["O", 0.393, 0.5176, 0.7888], ["O", 0.1575, 0.7477, 0.5871], ["O", 0.5562, 0.7314, 0.8345], ["P", 0.4409, 0.9419, 0.7065], ["O", 0.3342, 0.2187, 0.7706], ["O", 0.8028, 0.2787, 0.5002], ["O", 0.5281, 0.7025, 0.6394], ["O", 0.7087, 0.7189, 0.3464], ["O", 0.7149, 0.9717, 0.8014], ["O", 0.3953, 0.2495, 0.3296], ["O", 0.9976, 0.6608, 0.498], ["P", 0.6696, 0.6633, 0.5532], ["O", 0.1578, 0.8769, 0.8827], ["P", 0.8864, 0.4193, 0.2931], ["O", 0.3054, 0.569, 0.8639], ["O", 0.5627, 0.4578, 0.2384], ["P", 0.3866, 0.6704, 0.6635], ["O", 0.143, 0.9599, 0.6041], ["P", 0.2041, 0.9324, 0.3098], ["O", 0.2681, 0.1376, 0.8967], ["O", 0.3568, 0.7166, 0.4496], ["O", 0.4328, 0.6719, 0.2258], ["P", 0.3674, 0.3337, 0.3686], ["O", 0.1559, 0.773, 0.8061], ["N", 0.2811, 0.4739, 0.4882], ["O", 0.4649, 0.0765, 0.6906], ["O", 0.5113, 0.4797, 0.3701], ["N", 0.2192, 0.9177, 0.4422], ["P", 0.438, 0.5163, 0.4943], ["O", 0.8084, 0.8133, 0.8274], ["O", 0.3706, 0.2565, 0.415], ["O", 0.7072, 0.3545, 0.2037], ["O", 0.471, 0.3969, 0.4867], ["O", 0.568, 0.9444, 0.7346], ["P", 0.0988, 0.0509, 0.5666], ["O", 0.777, 0.7843, 0.6522], ["P", 0.558, 0.634, 0.3492], ["O", 0.8486, 0.4625, 0.4379], ["P", 0.5112, 0.7529, 0.4326], ["O", 0.8518, 0.7788, 0.9077], ["P", 0.2343, 0.9787, 0.4907], ["O", 0.1262, 0.6169, 0.2179], ["P", 0.1848, 0.1059, 0.7711], ["O", 0.1524, 0.0267, 0.8209], ["O", 0.3894, 0.0437, 0.8425], ["O", 0.5008, 0.5735, 0.5435], ["O", 0.5432, 0.2306, 0.2684], ["O", 0.9341, 0.6776, 0.8484], ["N", 0.8848, 0.7434, 0.2256], ["O", 0.4012, 0.8204, 0.6714], ["O", 0.3737, 0.0207, 0.3091], ["O", 0.6353, 0.1482, 0.787], ["O", 0.7547, 0.6742, 0.5139], ["O", 0.1006, 0.5334, 0.4527], ["O", 0.1458, 0.5976, 0.7455], ["O", 0.2415, 0.3423, 0.3627], ["P", 0.2352, 0.7286, 0.7691], ["O", 0.8288, 0.1542, 0.7358], ["P", 0.7382, 0.1995, 0.3609], ["O", 0.5225, 0.8573, 0.2903], ["P", 0.0929, 0.7366, 0.8556], ["P", 0.149, 0.6577, 0.2661], ["O", 0.132, 0.252, 0.883], ["N", 0.5978, 0.2755, 0.4509], ["O", 0.2595, 0.567, 0.641], ["N", 0.5946, 0.2041, 0.3556], ["P", 0.6853, 0.8066, 0.7933], ["O", 0.309, 0.9195, 0.524], ["P", 0.7993, 0.6941, 0.8621], ["N", 0.4348, 0.9876, 0.2047], ["P", 0.6779, 0.8358, 0.6274], ["P", 0.3981, 0.6285, 0.8232], ["O", 0.8963, 0.3362, 0.2553], ["P", 0.7859, 0.889, 0.9238], ["P", 0.3716, 0.4721, 0.7316], ["O", 0.8981, 0.0323, 0.9111], ["O", 0.0208, 0.5699, 0.3008], ["O", 0.6487, 0.3462, 0.7391], ["O", 0.3612, 0.7347, 0.7979], ["P", 0.7526, 0.3004, 0.4566], ["N", 0.7518, 0.5411, 0.678], ["P", 0.2406, 0.5897, 0.4791], ["O", 0.7022, 0.9713, 0.6419], ["O", 0.4222, 0.8274, 0.5775], ["O", 0.7747, 0.2202, 0.4144], ["O", 0.1794, 0.858, 0.3576], ["P", 0.4349, 0.7121, 0.2765], ["O", 0.2196, 0.193, 0.5655], ["O", 0.6796, 0.5806, 0.5974], ["O", 0.6717, 0.5583, 0.8624], ["O", 0.1778, 0.8125, 0.2739], ["H", 0.1668, 0.3816, 0.223], ["H", 0.7826, 0.3343, 0.2133], ["H", 0.2971, 0.3612, 0.2267], ["H", 0.3642, 0.569, 0.218], ["H", 0.0388, 0.1873, 0.8965], ["H", 0.1689, 0.3458, 0.8953], ["H", 0.2018, 0.609, 0.8729], ["H", 0.2075, 0.1938, 0.8918]]}, "structure_after_r2scan": {"lattice_angstrom": [[10.97, 0.0, 0.0], [-5.485, 9.5, 0.0], [0.0, 0.0, 28.982]], "sites_fractional": [["W", 0.1902, 0.7339, 0.0506], ["S", 0.8567, 0.4015, 0.9969], ["S", 0.856, 0.4013, 0.105], ["W", 0.3572, 0.0682, 0.0505], ["S", 0.0237, 0.7341, 0.9966], ["S", 0.0246, 0.7344, 0.1052], ["W", 0.1896, 0.2341, 0.051], ["S", 0.8558, 0.9026, 0.9979], ["S", 0.8556, 0.9009, 0.1051], ["W", 0.3574, 0.5682, 0.0507], ["S", 0.0241, 0.2363, 0.9972], ["S", 0.0236, 0.2351, 0.1055], ["W", 0.5243, 0.9009, 0.0503], ["S", 0.1897, 0.5671, 0.9967], ["S", 0.1908, 0.5682, 0.1051], ["W", 0.5233, 0.4012, 0.0506], ["S", 0.1888, 0.067, 0.9968], ["S", 0.19, 0.0674, 0.1049], ["W", 0.6889, 0.7341, 0.0506], ["S", 0.3559, 0.4001, 0.9964], ["S", 0.3572, 0.4015, 0.1049], ["W", 0.8565, 0.0693, 0.0511], ["S", 0.5233, 0.7343, 0.9959], ["S", 0.5239, 0.735, 0.105], ["W", 0.6895, 0.2337, 0.0509], ["S", 0.3571, 0.9013, 0.9963], ["S", 0.3575, 0.9005, 0.104], ["W", 0.8572, 0.569, 0.051], ["S", 0.5237, 0.2346, 0.9963], ["S", 0.5227, 0.2344, 0.1048], ["W", 0.0234, 0.9, 0.0513], ["S", 0.6903, 0.5673, 0.9965], ["S", 0.6895, 0.5678, 0.105], ["W", 0.0232, 0.4014, 0.0512], ["S", 0.6904, 0.0683, 0.9964], ["S", 0.6893, 0.0673, 0.1053], ["O", 0.0185, 0.6412, 0.4236], ["P", 0.6989, 0.316, 0.7881], ["O", 0.2451, 0.6097, 0.2935], ["P", 0.2962, 0.7968, 0.5589], ["O", 0.5584, 0.862, 0.4411], ["O", 0.7428, 0.4116, 0.2897], ["O", 0.093, 0.956, 0.5248], ["P", 0.697, 0.5159, 0.7249], ["N", 0.2755, 0.0145, 0.208], ["O", 0.1031, 0.6066, 0.872], ["O", 0.1293, 0.8194, 0.6778], ["P", 0.9607, 0.5522, 0.4687], ["P", 0.4649, 0.1416, 0.3265], ["N", 0.94, 0.8687, 0.2187], ["P", 0.7083, 0.0576, 0.7554], ["O", 0.5018, 0.6071, 0.4596], ["O", 0.4189, 0.6224, 0.7084], ["P", 0.4385, 0.247, 0.464], ["O", 0.5371, 0.482, 0.7156], ["O", 0.3237, 0.1274, 0.4933], ["O", 0.6931, 0.8138, 0.5696], ["O", 0.3246, 0.8716, 0.7427], ["O", 0.762, 0.6161, 0.7631], ["P", 0.8036, 0.6691, 0.637], ["P", 0.111, 0.8291, 0.6289], ["O", 0.7252, 0.053, 0.3485], ["O", 0.9574, 0.0043, 0.5849], ["O", 0.4415, 0.6535, 0.3825], ["O", 0.9482, 0.8285, 0.4054], ["O", 0.2171, 0.6552, 0.5288], ["O", 0.8419, 0.3243, 0.3507], ["O", 0.4427, 0.571, 0.3045], ["P", 0.2991, 0.0203, 0.8568], ["P", 0.0647, 0.8047, 0.4133], ["P", 0.6183, 0.3368, 0.2521], ["O", 0.1155, 0.976, 0.3125], ["O", 0.2085, 0.3546, 0.2139], ["O", 0.9513, 0.7325, 0.6122], ["O", 0.3983, 0.5146, 0.7829], ["O", 0.1816, 0.7621, 0.5962], ["O", 0.5533, 0.7247, 0.8314], ["P", 0.4428, 0.9342, 0.7029], ["O", 0.384, 0.2565, 0.7808], ["O", 0.7643, 0.2322, 0.5091], ["O", 0.5394, 0.7105, 0.6353], ["O", 0.6837, 0.705, 0.3484], ["O", 0.7044, 0.9613, 0.7982], ["O", 0.3761, 0.2184, 0.3347], ["O", 0.9669, 0.6261, 0.5108], ["P", 0.6809, 0.6763, 0.5495], ["O", 0.172, 0.8638, 0.878], ["P", 0.8679, 0.3802, 0.3001], ["O", 0.3058, 0.5494, 0.8596], ["O", 0.5409, 0.4103, 0.2456], ["P", 0.3914, 0.6633, 0.6594], ["O", 0.1662, 0.9769, 0.608], ["P", 0.1811, 0.8925, 0.321], ["O", 0.3155, 0.1249, 0.8933], ["O", 0.306, 0.6599, 0.4489], ["O", 0.3873, 0.6109, 0.2243], ["P", 0.3523, 0.3129, 0.3704], ["O", 0.142, 0.752, 0.7995], ["N", 0.2679, 0.4552, 0.5031], ["O", 0.4564, 0.0608, 0.6829], ["O", 0.4962, 0.4581, 0.3694], ["N", 0.1891, 0.8968, 0.4482], ["P", 0.4266, 0.5011, 0.5009], ["O", 0.8075, 0.8185, 0.8265], ["O", 0.3574, 0.2469, 0.4191], ["O", 0.6792, 0.3005, 0.2098], ["O", 0.4594, 0.3813, 0.4921], ["O", 0.5739, 0.9369, 0.7263], ["P", 0.1038, 0.0552, 0.5733], ["O", 0.788, 0.8028, 0.6474], ["P", 0.5341, 0.6114, 0.3493], ["O", 0.8214, 0.4285, 0.4503], ["P", 0.4659, 0.7143, 0.4328], ["O", 0.8717, 0.8082, 0.9055], ["P", 0.2123, 0.9636, 0.4959], ["O", 0.0897, 0.5872, 0.2235], ["P", 0.2451, 0.1322, 0.7708], ["O", 0.2035, 0.0248, 0.8152], ["O", 0.4151, 0.0007, 0.8423], ["O", 0.509, 0.5743, 0.5454], ["O", 0.5201, 0.1822, 0.2759], ["O", 0.9347, 0.6829, 0.8476], ["N", 0.9014, 0.7664, 0.2354], ["O", 0.392, 0.8059, 0.6683], ["O", 0.3513, 0.9823, 0.3226], ["O", 0.6436, 0.1457, 0.7741], ["O", 0.7491, 0.6851, 0.5061], ["O", 0.0624, 0.4807, 0.4717], ["O", 0.156, 0.5984, 0.7357], ["O", 0.2257, 0.32, 0.3637], ["P", 0.2347, 0.7209, 0.7644], ["O", 0.8405, 0.1233, 0.7306], ["P", 0.7149, 0.1674, 0.3691], ["O", 0.4934, 0.8195, 0.2811], ["P", 0.0906, 0.7259, 0.8508], ["P", 0.1216, 0.6241, 0.2716], ["O", 0.1922, 0.2501, 0.8777], ["N", 0.5707, 0.2427, 0.4572], ["O", 0.2758, 0.5623, 0.6313], ["N", 0.575, 0.1786, 0.3638], ["P", 0.6839, 0.8025, 0.7917], ["O", 0.2998, 0.9155, 0.5271], ["P", 0.8067, 0.7083, 0.8635], ["N", 0.3521, 0.9785, 0.2051], ["P", 0.6835, 0.8472, 0.6232], ["P", 0.3972, 0.6173, 0.8193], ["O", 0.8834, 0.2969, 0.2637], ["P", 0.8143, 0.9311, 0.9152], ["P", 0.3854, 0.4612, 0.7276], ["O", 0.9412, 0.068, 0.9043], ["O", 0.9985, 0.5341, 0.3079], ["O", 0.6838, 0.3693, 0.7337], ["O", 0.3514, 0.7191, 0.7961], ["P", 0.7227, 0.263, 0.4653], ["N", 0.7708, 0.5639, 0.6748], ["P", 0.2154, 0.5588, 0.4898], ["O", 0.7017, 0.9826, 0.6344], ["O", 0.4365, 0.8298, 0.5717], ["O", 0.752, 0.1901, 0.4226], ["O", 0.15, 0.807, 0.3668], ["P", 0.4045, 0.6703, 0.2728], ["O", 0.22, 0.1978, 0.5657], ["O", 0.7058, 0.6007, 0.5921], ["O", 0.6773, 0.5755, 0.8684], ["O", 0.1582, 0.7802, 0.2829], ["H", 0.1122, 0.316, 0.2239], ["H", 0.7516, 0.2758, 0.2177], ["H", 0.2407, 0.2925, 0.2246], ["H", 0.3136, 0.5061, 0.2195], ["H", 0.0944, 0.1911, 0.8893], ["H", 0.2282, 0.3475, 0.8865], ["H", 0.1889, 0.5926, 0.8683], ["H", 0.2611, 0.189, 0.8887]]}, "definitions": "The barrier for holes is the channel's valence edge less the insulator's, and that for electrons is the insulator's conduction edge less the channel's. By our own rule, the glass's valence edge passes over one filled level for every 20 anions, which in oxides usually puts it 0.2 to 0.7 eV under the highest, and with nitrogen can put it further. Its conduction edge passes over up to as many empty levels that are spread over fewer than ten atoms.", "notes_on_the_results": {"why_null": "Most of this design's stacks have no gap, so charge can cross their interfaces and pin the line-up. The mean barriers are left null, as are those of each stack with no gap."}, "run_times": ["r²SCAN and HSE06 on the channel in our DFT code, 2 runs (3 to 12 atoms): 22 to 28 s each on 16 vCPUs (AMD EPYC, Intel Xeon).", "melt, quench and vibrations of the glass with PET-MAD, 6 runs (115 atoms): 1,892 to 2,780 s each on 4 vCPUs (AMD EPYC).", "r²SCAN relaxation of the glass in our DFT code, 4 runs (115 atoms): 360 to 850 s each on 16 vCPUs (AMD EPYC, Intel Xeon).", "levels of the glass in our DFT code, once with HSE06 and twice with dielectric-dependent PBE0, 4 runs (115 atoms): 270 to 405 s each on 16 vCPUs (AMD EPYC).", "r²SCAN relaxation of the glass in our DFT code, with no result, 2 runs: 661 to 1,967 s each on 16 vCPUs (AMD EPYC).", "melt and quench of the film with PET-MAD, 16 runs (137 atoms): 954 to 2,561 s each on 4 vCPUs (AMD EPYC, Intel Xeon).", "relaxation of the sheet on the film with PET-MAD and D3, 16 runs (173 atoms): 258 to 877 s each on 4 vCPUs (AMD EPYC, Intel Xeon).", "r²SCAN+rVV10 relaxation of the stack in our DFT code, 16 runs (173 atoms): 67 to 237 s each on 16 vCPUs (AMD EPYC, Intel Xeon)."]}